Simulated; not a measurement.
{"formula": "HgZnSe2", "space_group": "Cm", "property": "dielectric response", "method": {"name": "r²SCAN perturbation theory for the field, and r²SCAN+rVV10 finite displacements for the vibrations, at 0 K", "program": "dft", "known_error": "In our tests against measurements, in r²SCAN, electronic permittivities of main-group and closed-shell compounds were typically 4% too high (65 crystals), and static ones under 20 were 4% off (85, mostly measured at room temperature)."}, "notes": ["In our tests on crystals that have gaps under 1.5 eV and no Pb or Bi, the electronic permittivity was up to 40% off.", "The indices and the reflectance, at normal incidence, hold well below the gap and above the vibrations, and the polarisability is by Clausius and Mossotti's relation. A single permittivity is a mean over directions, and the single index and the reflectance follow from the mean electronic permittivity. The principal indices are listed lowest first, and the birefringence is their spread.", "Tensors have x along a and y in the plane of a and b, and a Born tensor is that of the atom at its site's listed position, with a row for each direction of the field. An element's sites are numbered in the structure's order.", "The listed frequencies are harmonic, at Γ and transverse, with each degenerate set given once. Stability away from Γ wasn't calculated.", "The static permittivity is for a cell that keeps its shape, so it leaves out any part from a piezoelectric strain.", "The values leave out spin–orbit coupling."], "caution": "Some of these results are doubtful; see the notes after them.", "values": {"static_permittivity": 15.9, "electronic_permittivity": 9.09, "ionic_permittivity": 6.82, "refractive_index": 3.01, "principal_refractive_indices": [2.969, 3.034, 3.04], "birefringence": 0.071, "reflectance_below_the_gap": 0.252, "electronic_polarisability_Å3_per_formula_unit": 17.7, "static_permittivity_tensor": [[15.8, 0, -0.5], [0, 17.6, 0], [-0.5, 0, 14.3]], "electronic_permittivity_tensor": [[8.89, 0, -0.15], [0, 9.24, 0], [-0.15, 0, 9.14]], "born_charges_e": [{"site": "Hg1", "mean": 2.78, "tensor": [[2.75, 0, 0.18], [0, 2.82, 0], [-0.14, 0, 2.77]]}, {"site": "Hg2", "mean": 2.79, "tensor": [[2.77, 0, -0.23], [0, 2.81, 0], [0.15, 0, 2.78]]}, {"site": "Zn1", "mean": 2.17, "tensor": [[2.2, 0, -0.27], [0, 2.08, 0], [0.1, 0, 2.23]]}, {"site": "Zn2", "mean": 2.16, "tensor": [[2.15, 0, 0.23], [0, 2.19, 0], [-0.21, 0, 2.13]]}, {"site": "Se1", "mean": -2.42, "tensor": [[-2.39, 0, 0.02], [0, -2.41, 0], [-0.04, 0, -2.45]]}, {"site": "Se2", "mean": -2.54, "tensor": [[-2.43, 0, 0.01], [0, -2.52, 0], [0.11, 0, -2.67]]}, {"site": "Se3", "mean": -2.53, "tensor": [[-2.57, 0, 0.1], [0, -2.55, 0], [0.05, 0, -2.46]]}, {"site": "Se4", "mean": -2.41, "tensor": [[-2.48, 0, -0.05], [0, -2.42, 0], [0, 0, -2.34]]}], "infrared_active_frequencies_cm-1": [17, 28, 33, 45, 52, 54, 106, 125, 143, 145, 154, 156, 168, 171, 188, 198, 200, 204, 207, 213, 219], "permittivity_that_each_adds": [0.0, 0.19, 1.23, 0.2, 0.63, 0.0, 0.44, 0.09, 0.12, 1.15, 0.0, 0.78, 0.54, 0.2, 0.13, 0.39, 0.27, 0.15, 0.01, 0.07, 0.25], "other_optical_frequencies_cm-1": [], "highest_polar_longitudinal_frequency_cm-1": 233}, "structure": {"cell": {"a": 13.765, "b": 4.132, "c": 7.256, "beta": 99.46}, "sites": [["Hg", "2a", 0, 0, 0], ["Hg", "2a", 0.2434, 0, 0.7274], ["Zn", "2a", 0.4919, 0, 0.4795], ["Zn", "2a", 0.7481, 0, 0.2386], ["Se", "2a", 0.1958, 0, 0.0671], ["Se", "2a", 0.4384, 0, 0.7828], ["Se", "2a", 0.6714, 0, 0.5196], ["Se", "2a", 0.9282, 0, 0.3168]], "relaxed_in": "r²SCAN+rVV10", "starting_structure": "a calculated one from the Alexandria database"}, "ground_state": {"method": "r²SCAN+rVV10", "program": "dft", "energy_above_hull_meV_per_atom": 23, "magnetic_order": "none"}, "notes_on_the_results": {"notes": ["The least direct gap is only 0.36 eV in r²SCAN, whose gaps are usually too narrow, so the electronic permittivity and the figures that follow from it may be too large. In our tests r²SCAN's ε∞ was 7% above measurement in GaAs, but 29% in Cu₂O, whose band edge has d states.", "Of the 6.82 that the ions add to the mean permittivity, 1.23 comes from the vibration at 33 cm⁻¹ (kinetic energy 36% Hg, 32% Se and 32% Zn), 1.15 from that at 145 cm⁻¹ (78% Se and 16% Hg) and 0.78 from that at 156 cm⁻¹ (74% Se, 15% Hg and 11% Zn). The lowest vibration that adds 0.1 or more is at 28 cm⁻¹ (69% Hg and 23% Se), and adds 0.19. The polar vibrations' mean frequency, weighted by what each adds and taken over inverse squares, is 60 cm⁻¹.", "The lowest optical vibration's kinetic energy is 84% Hg and 16% Se, and the highest one's 61% Se and 39% Zn.", "The lowest frequency is too near zero to tell whether the crystal would distort, since for such a vibration a real one under 20 cm⁻¹ can't be told from an imaginary one.", "The remaining notes are on the crystal's structure and ground state.", "Another structure of this formula, one from Alexandria in space group I-42d, lies 6 meV per atom below the crystal.", "In r²SCAN+rVV10, a gap as narrow as this crystal's is often half the real one, or less."]}, "run_times": {"this_property": ["r²SCAN+rVV10 finite-difference Γ-point phonons with their ground state (8 atoms, 200 k-points): 5.2 min on 16 vCPUs (AMD EPYC).", "r²SCAN DFPT permittivity and Born charges with their ground state (8 atoms, 200 k-points, further k-points of its own for the field's response): 1.8 min on 16 vCPUs (AMD EPYC).", "Together these used 1.9 vCPU-hours."]}}